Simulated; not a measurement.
{"formula": "Mg8PtIn2", "space_group": "Immm", "property": "plasma frequency and Fermi velocity", "method": {"name": "r²SCAN", "program": "The DFT code and BoltzTraP2 26.3.1", "known_error": "In our tests on 28 metals, its plasma frequencies missed the measured ones by 13% in the median and were mostly too high, most of all in the magnets Fe and FeSn, at 1.7 and 2.6 times the measured."}, "notes": ["BoltzTraP2 interpolated the bands from 2800 irreducible k-points. The sums over the Fermi surface are at 300 K, without spin–orbit coupling. The plasma frequency is Drude's, unscreened. All electrons are taken to have one mean free path λ, which isn't calculated. Correlations that make electrons heavier are left out."], "structure": {"cell": {"a": 4.811, "b": 6.743, "c": 14.391}, "sites": [["Mg", "4g", 0, 0.2316, 0], ["Mg", "4i", 0, 0, 0.1804], ["Mg", "8l", 0, 0.2407, 0.3649], ["Pt", "2b", 0, 0.5, 0.5], ["In", "4j", 0.5, 0, 0.3203]], "relaxed_in": "r²SCAN", "starting_structure": "a calculated one from the Alexandria database"}, "values": {"plasma_frequency_eV": 5.2, "rms_fermi_velocity_1e5_m_per_s": 8.28, "resistivity_times_mean_free_path_1e-16_ohm_m2": 16.2, "lowest_plasma_frequency_eV": 4.92, "highest_plasma_frequency_eV": 5.4, "resistivity_times_mean_free_path_along_best_axis_1e-16_ohm_m2": 15.5, "resistivity_times_mean_free_path_along_worst_axis_1e-16_ohm_m2": 17.2}, "ground_state": {"method": "r²SCAN", "program": "dft", "energy_above_hull_meV_per_atom": 14, "magnetic_order": "none"}, "notes_on_the_results": {"notes": ["The plasma frequency is 5.40 eV along c, 5.28 along a and 4.92 along b, with a root mean square of 5.20. On their own k-mesh, these sums have 0.32 states per eV and atom at the Fermi level.", "The resistivity times λ is 15.5 × 10⁻¹⁶ Ω m² along a, 16.1 along c and 17.2 along b, with a harmonic mean of 16.2."]}, "run_times": {"this_property": ["r²SCAN single point with band energies, 10 runs (11 atoms, 192 k-points): from 8 s (bands at 65 k-points) to 41 s (bands at 1,400 k-points) on 16 vCPUs (AMD EPYC), summing to 3.7 min.", "BoltzTraP2, band interpolation and Boltzmann transport, 5 runs (11 atoms, 6 bands): from 9 s (159 irreducible k-points) to 51 s (2,800 irreducible k-points) on 4 vCPUs, summing to 94 s.", "Together these used 65 vCPU-minutes."]}}